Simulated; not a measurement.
{"formula": "Ti5Sn3", "space_group": "P6_3/mcm", "property": "surface energy and work function", "of": {"face": "(0 0 0 1)", "terminations": ["Ti3Sn3, with 2 Ti at 1.36 Å beneath it as cut", "2 Ti, with Ti3Sn3 at 1.36 Å beneath it as cut"]}, "method": {"name": "r²SCAN on a slab", "program": "dft", "known_error": "In our r²SCAN tests, work functions were 0.2 eV too low on average and up to 0.7 (37 faces of 16 crystals), and five elements' mean surface energies within 21% of measurement; compounds' are untested."}, "notes": ["The surface stress is rough: in our test on one face of a metal, it went from 0.8 to 1.9 N/m with the mesh and the thickness.", "The cut breaks 25.0 Ti–Ti (2.71 to 3.39 Å), 21.4 Ti–Sn (2.83 to 2.96 Å) and 5.4 Sn–Sn (3.23 Å) bonds per nm², for the two new faces together.", "The slab's two sides differ, so its energy and stress are their means, and any pair of numbers is in the order of the terminations.", "The slab is bare and stoichiometric. A learned potential (PET-OMat) chose its cut and starting positions, from which r²SCAN relaxed it, with its middle held. A reconstruction may have been missed, and no other thickness was tried.", "The values leave out spin–orbit coupling."], "values": {"mean_surface_energy_J_per_m2": 1.6, "work_function_eV": [4.44, 2.9], "mean_tensile_surface_stress_averaged_over_directions_N_per_m": 1.5, "outer_atoms_move_out_from_slab_middle_A": [{"Ti": -0.28, "Sn": 0.16}, {"Ti": -0.11}]}, "structure": {"cell": {"a": 8.04, "c": 5.425}, "sites": [["Ti", "4d", "1/3", "2/3", 0], ["Ti", "6g", 0.2441, 0, 0.25], ["Sn", "6g", 0.6087, 0, 0.25]], "relaxed_in": "r²SCAN", "starting_structure": "a measured one from the Crystallography Open Database", "slab": {"atoms": 32, "thickness_A": 10.8, "surface_cell": {"a": 8.04, "b": 8.04, "gamma": 120.0}}}, "ground_state": {"method": "r²SCAN", "program": "dft", "energy_above_hull_meV_per_atom": 0, "magnetic_order": "none"}, "notes_on_the_results": {"notes": ["Another cut of this face gives 1.51 J/m²."]}, "run_times": {"this_property": ["The learned potential PET-OMat, first guess at the structure, which DFT may not use (16 atoms): 12 s on 4 vCPUs (AMD EPYC).", "The learned potential PET-OMat, screening and relaxations of candidate slabs, 3 runs (at most 112 atoms): from 56 s (1 face) to 4.5 min (11 faces) on 16 vCPUs (AMD EPYC), summing to 6.8 min.", "r²SCAN relaxation in a fixed cell, 4 runs (cell with vacuum): from 20 s (32 atoms, 25 k-points, 5 steps) to 4.1 min (80 atoms, 15 k-points, 7 steps) on 16 vCPUs, summing to 5.8 min.", "r²SCAN single point, 7 runs: from 19 s (16 atoms, 588 k-points) to 2.1 min (16 atoms, 728 k-points) on 16 vCPUs, summing to 6.8 min.", "Together these used 5.2 vCPU-hours.", "These runs were for 4 cuts of its faces together."]}}